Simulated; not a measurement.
{"material": "amorphous Zn₈₀Si₁₄Sn₆ oxide", "family": "amorphous oxide semiconductors", "design": {"base": "Zn", "second": "Sn", "second_percent": 6, "third": "Si", "third_percent": 14, "fourth": null, "fourth_percent": 0}, "nominal_atomic_percent": {"O": 54.55, "Si": 6.36, "Sn": 2.73, "Zn": 36.36}, "method": "One cell of this glass, which learned potentials quenched from the melt and DFT then relaxed. One cell's values scatter about the glass's. Springs kept the hot anions from pairing. So fast a quench leaves more disorder than a real glass has, and the composition may really crystallise or unmix. VASP then calculated the cells in r²SCAN+rVV10 at one k-point, without spin. A cell counts as relaxed if no force is over 0.15 eV/Å. A learned potential proposes how the ions follow a strain or a field, and directions in which it slides are pinned. That can leave one cell's modulus a fifth too high. The moduli are Voigt's averages, an upper bound. Neighbours are counted within 1.32 times the cation's usual distance to its three nearest anions, and their means are over the cations. The mean bond length averages each kind of bond's median. The formation energy is from the elements' crystals and molecules, whose runs had their own cutoff and k-meshes, with no correction. The electrons' responses are plain r²SCAN's. The spectrum is of independent electrons on a finer mesh, with the empty bands raised by HSE06's shift. Tauc's line is fitted where α is 30,000 to 200,000 per cm, and no gap is given where it ends well below the cells' lowest transitions. The index is at 633 nm, from ε∞ in a finite field, with that spectrum's dispersion.", "check_against_measurements": {"summary": "Against measurements on dense films and bulk glasses of oxides and oxynitrides, this method's mean error, and its root-mean-square error in a change, were: density 1% low and 5% (45 cases); Young's modulus 18% low and 21% (29 cases); index 1% high and 3% (34 cases); dielectric constant κ 3% low and 37% (76 cases); Tauc gap 13% low and 23% (31 cases, and 1 with no value). Over amorphous materials of all sorts, they were 1% high and 2% for 50 bond lengths, and 1% high and 13% for 53 coordination numbers. No formation energy or thermal conductivity was compared.", "properties": {"density": {"bar": "met", "least_change_taken_as_resolved": "12%"}, "Young's modulus": {"bar": "missed, with an error in a change of 21% (23% among films), against a bar of 11% and 64% for predicting no change", "least_change_taken_as_resolved": "26%"}, "refractive index": {"bar": "missed, with an error in a change of 4.1% among films, against a bar of 3.5% and 19% for predicting no change", "least_change_taken_as_resolved": "7%"}, "dielectric constant κ": {"bar": "missed, with an error in a change of 37% (45% among films), against a bar of 15% and 90% for predicting no change", "least_change_taken_as_resolved": "57%"}, "mean bond length": {"bar": "missed, with an error in a change of 2.7% among films, against a bar of 2% and 22% for predicting no change", "least_change_taken_as_resolved": "4%"}, "mean coordination number": {"bar": "missed, with an error in a change of 13% (15% among films), against a bar of 10% and 69% for predicting no change", "least_change_taken_as_resolved": "17%"}}}, "atoms_in_the_cell": {"O": 54, "Si": 7, "Sn": 2, "Zn": 36}, "density_g_per_cm3": 5.101, "youngs_modulus_gpa": 90.675, "mean_coordination": 4.2, "mean_bond_length_angstrom": 1.934, "formation_energy_ev_per_atom": -1.901, "bulk_modulus_gpa": 87.355, "shear_modulus_gpa": 34.165, "failures": [], "structure_from_the_learned_potential": {"cubic_cell_side_angstrom": 10.663, "positions_angstrom": {"O": [[3.559, 1.055, 2.737], [10.024, 4.169, 10.233], [0.332, 6.336, 8.092], [1.082, 9.919, 1.549], [7.45, 2.783, 8.209], [6.17, 0.931, 10.249], [8.076, 6.347, 5.353], [10.518, 9.64, 8.347], [6.212, 4.528, 2.534], [1.963, 8.254, 9.869], [8.563, 3.288, 2.934], [6.366, 7.867, 2.261], [3.551, 6.027, 8.203], [7.692, 8.854, 7.692], [2.738, 8.656, 6.941], [3.329, 6.072, 0.301], [1.478, 2.715, 3.801], [0.957, 2.309, 0.749], [0.124, 5.146, 4.13], [9.753, 0.822, 3.201], [8.834, 0.923, 0.163], [5.388, 6.701, 5.349], [5.42, 5.153, 9.889], [2.403, 6.546, 5.174], [4.69, 2.859, 8.073], [1.773, 3.876, 6.495], [6.623, 4.237, 5.762], [9.482, 7.635, 10.51], [7.42, 9.301, 0.003], [3.921, 3.916, 4.846], [3.994, 2.73, 0.659], [6.442, 1.794, 4.521], [8.568, 5.681, 1.801], [9.46, 3.162, 5.725], [1.755, 9.836, 4.148], [3.544, 1.111, 5.795], [9.402, 8.132, 2.885], [4.146, 9.84, 0.854], [0.758, 0.925, 6.454], [6.607, 6.02, 7.579], [0.014, 2.134, 8.876], [7.169, 9.285, 5.114], [8.221, 0.529, 6.603], [1.959, 3.817, 9.477], [10.303, 8.803, 5.399], [3.248, 7.558, 2.472], [4.598, 9.476, 3.82], [5.702, 10.495, 7.172], [0.976, 6.617, 1.436], [4.988, 7.734, 9.631], [6.85, 0.341, 1.981], [2.66, 4.893, 2.533], [2.948, 0.599, 8.836], [7.381, 3.556, 0.54]], "Si": [[7.147, 9.979, 6.599], [7.386, 0.229, 0.405], [6.644, 5.837, 5.96], [4.242, 6.241, 9.652], [7.757, 4.293, 1.946], [2.536, 6.281, 1.693], [0.607, 3.138, 10.046]], "Sn": [[2.96, 9.723, 2.553], [2.08, 4.649, 4.538]], "Zn": [[4.778, 0.799, 4.37], [10.222, 2.804, 3.833], [10.518, 9.677, 3.454], [3.044, 9.721, 9.943], [1.797, 5.132, 7.989], [1.511, 8.256, 5.36], [9.974, 10.321, 6.512], [8.523, 2.77, 9.826], [8.678, 8.046, 4.729], [10.479, 0.849, 1.347], [3.643, 10.351, 7.06], [2.512, 2.736, 2.042], [1.152, 8.092, 8.144], [3.417, 2.485, 9.477], [6.144, 4.226, 8.331], [5.408, 4.007, 0.774], [6.006, 1.398, 8.364], [4.836, 1.049, 1.151], [9.402, 5.022, 5.435], [10.13, 6.002, 9.765], [0.573, 8.334, 0.513], [5.573, 8.522, 0.651], [1.84, 1.063, 4.846], [8.955, 9.041, 9.261], [4.893, 7.422, 3.614], [1.044, 0.501, 8.421], [6.499, 9.548, 3.301], [3.753, 6.979, 6.495], [0.225, 2.723, 6.934], [7.68, 2.466, 6.212], [7.9, 1.449, 3.299], [8.175, 7.605, 1.406], [6.41, 7.713, 8.399], [3.65, 2.945, 6.474], [5.659, 3.629, 4.148], [10.212, 6.274, 2.704]]}}, "structure_relaxed_by_dft": {"cubic_cell_side_angstrom": 10.594, "positions_angstrom": {"O": [[3.485, 1.051, 2.696], [9.918, 4.15, 10.084], [0.155, 6.162, 7.735], [1.064, 9.817, 1.459], [7.393, 2.747, 8.185], [6.113, 0.88, 10.172], [8.172, 6.239, 5.399], [10.422, 9.57, 8.249], [6.179, 4.542, 2.526], [1.848, 8.023, 9.645], [8.517, 3.25, 2.939], [6.29, 7.733, 2.261], [3.553, 5.941, 8.108], [7.633, 8.864, 7.632], [2.721, 8.58, 6.875], [3.241, 5.992, 0.243], [1.37, 2.779, 3.781], [0.901, 2.334, 0.782], [0.169, 5.261, 4.304], [9.691, 0.73, 3.223], [8.781, 0.817, 0.137], [5.481, 6.703, 5.38], [5.437, 5.201, 9.862], [2.603, 6.55, 5.011], [4.646, 2.863, 8.053], [1.801, 3.873, 6.446], [6.53, 4.208, 5.826], [9.38, 7.555, 10.339], [7.324, 9.168, 0.024], [3.934, 3.863, 4.776], [3.948, 2.731, 0.65], [6.408, 1.774, 4.494], [8.555, 5.616, 1.76], [9.429, 3.451, 5.896], [1.702, 9.778, 4.077], [3.473, 1.122, 5.713], [9.289, 8.06, 2.861], [4.065, 9.752, 0.79], [0.756, 0.906, 6.403], [6.713, 6.013, 7.619], [0.02, 2.069, 8.842], [7.152, 9.234, 5.048], [8.195, 0.576, 6.494], [1.93, 3.799, 9.417], [10.291, 8.599, 5.435], [3.23, 7.506, 2.382], [4.533, 9.396, 3.783], [5.644, 10.462, 7.064], [0.918, 6.559, 1.451], [4.859, 7.743, 9.533], [6.791, 0.317, 1.988], [2.646, 4.845, 2.491], [2.944, 0.511, 8.797], [7.321, 3.472, 0.563]], "Si": [[7.101, 9.966, 6.511], [7.311, 0.175, 0.42], [6.726, 5.803, 5.99], [4.198, 6.206, 9.572], [7.714, 4.251, 1.943], [2.485, 6.227, 1.65], [0.577, 3.116, 9.983]], "Sn": [[2.912, 9.654, 2.489], [2.131, 4.643, 4.504]], "Zn": [[4.738, 0.801, 4.317], [10.087, 3.252, 4.01], [10.427, 9.546, 3.396], [3.052, 9.424, 9.758], [1.805, 5.093, 7.954], [1.593, 8.185, 5.224], [9.915, 10.232, 6.384], [8.454, 2.671, 9.777], [8.615, 7.945, 4.715], [10.389, 0.86, 1.407], [3.584, 10.305, 6.975], [2.46, 2.743, 2.039], [1.017, 8.014, 7.917], [3.364, 2.418, 9.417], [6.118, 4.216, 8.3], [5.349, 4.002, 0.785], [5.944, 1.387, 8.299], [4.758, 1.031, 1.096], [9.833, 5.417, 6.094], [9.924, 5.945, 9.556], [0.539, 8.238, 0.441], [5.46, 8.405, 0.697], [1.762, 1.1, 4.747], [8.866, 9.07, 9.205], [4.806, 7.317, 3.642], [1.051, 0.455, 8.371], [6.443, 9.436, 3.261], [3.828, 6.969, 6.46], [0.249, 2.687, 6.911], [7.712, 2.555, 6.208], [7.91, 1.389, 3.357], [8.101, 7.517, 1.362], [6.381, 7.711, 8.391], [3.668, 2.928, 6.428], [5.693, 3.609, 4.135], [10.122, 6.219, 2.778]]}}, "run_times": ["melt and quench on the learned potential PET-MAD-S 1.6 (with VASP's single points, to correct its pressure), 6 runs (99 atoms): 1,760 to 2,368 s each on 16 vCPUs (AMD EPYC, Intel Xeon).", "r²SCAN+rVV10 relaxation in VASP, 6 runs (99 atoms): 572 to 3,476 s each on 16 vCPUs (AMD EPYC, Intel Xeon).", "r²SCAN response to a field in VASP, 4 runs (99 atoms): 1,570 to 2,674 s each on 16 vCPUs (AMD EPYC, Intel Xeon).", "r²SCAN+rVV10 force constants in VASP, 4 runs (99 atoms): 1,361 to 2,051 s each on 16 vCPUs (AMD EPYC, Intel Xeon).", "r²SCAN+rVV10 elastic constants in VASP, 6 runs (99 atoms): 1,983 to 3,309 s each on 16 vCPUs (AMD EPYC).", "HSE06 levels in VASP, 4 runs (99 atoms): 201 to 317 s each on 16 vCPUs (AMD EPYC, Intel Xeon).", "r²SCAN optical spectrum in VASP, 4 runs (99 atoms): 1,456 to 2,702 s each on 16 vCPUs (AMD EPYC, Intel Xeon)."]}